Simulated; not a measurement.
{"formula": "RbTlCaBr6", "space_group": "P-31c", "property": "band gap", "method": {"name": "HSE06, without phonons or spin–orbit coupling, but for the values that name the coupling", "program": "dft", "known_error": "In our tests on 150 semiconductors to which it gave 1 to 4 eV, HSE06 missed the measured gap by 0.3 eV on average, and was up to about 1 eV too narrow in ionic ones."}, "notes": ["The change that spin–orbit coupling makes to the gap is from HSE06 made self-consistent with it.", "In our tests on 16 gaps under 4 eV, HSE06 with the coupling was 0.2 eV narrower than measured on average, and it can be 1 eV narrower in an ionic crystal."], "values": {"band_gap_eV": 2.83, "gap_type": "direct", "valence_top_at": "Γ", "conduction_bottom_at": "Γ", "least_direct_gap_eV": 2.83, "band_gap_with_spin_orbit_eV": 2.7, "least_direct_gap_with_spin_orbit_eV": 2.7}, "structure": {"cell": {"a": 7.332, "c": 14.294}, "sites": [["Rb", "2b", 0, 0, 0], ["Tl", "2c", "1/3", "2/3", 0.25], ["Ca", "2d", "2/3", "1/3", 0.25], ["Br", "12i", 0.0121, 0.3818, 0.1355]], "relaxed_in": "r²SCAN+rVV10", "starting_structure": "a calculated one from the Alexandria database"}, "ground_state": {"method": "r²SCAN+rVV10", "program": "dft", "energy_above_hull_meV_per_atom": 29, "band_gap_eV": 2.16, "band_gap_with_spin_orbit_eV": 2.05, "magnetic_order": "none"}, "run_times": {"this_property": ["HSE06 single point (18 atoms, 32 k-points): 37 s on 32 vCPUs (Intel Xeon).", "HSE06 single point (18 atoms, 12 k-points): 17 s on 16 vCPUs (Intel Xeon).", "HSE06+SOC single point (18 atoms, 12 k-points): 2.4 min on 16 vCPUs (Intel Xeon).", "Together these used 63 vCPU-minutes."]}}